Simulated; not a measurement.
{"formula": "Rb2VCl6", "space_group": "Immm", "property": "band gap", "method": {"name": "HSE06, without phonons or spin–orbit coupling", "program": "dft", "known_error": "In our tests on 44 magnetic insulators of 3d metals, HSE06 missed the measured gap, mostly an edge of absorption, by 0.7 eV on average, and was usually too wide."}, "notes": ["HSE06 can hold up moments and open a false gap in a compound that is really a metal, as many with one d electron or a mixed valence are.", "Coordinates of k are in the reciprocal axes of the conventional cell.", "The remaining notes are on the crystal's structure and ground state.", "r²SCAN+U+rVV10 can choose the wrong magnetic order, or give one to a crystal that really has none.", "A U can give moments to a compound with one d electron that really has none, as it does the metal SrVO₃, and VO₂, whose ions really pair.", "With a U, an order of the d orbitals can distort a crystal far more than it really does."], "caution": "The crystal's structure or ground state is in some doubt; see the notes after the results.", "structure": {"cell": {"a": 6.854, "b": 6.891, "c": 9.958}, "sites": [["Rb", "4i", 0, 0, 0.2502], ["V", "2b", 0, 0.5, 0.5], ["Cl", "4j", 0.5, 0, 0.2346], ["Cl", "8n", 0.2629, 0.238, 0]], "relaxed_in": "r²SCAN+U+rVV10 (U = 1 eV on V)", "starting_structure": "a calculated one from the Materials Project"}, "values": {"band_gap_eV": 2.32, "gap_type": "direct", "valence_top_at": "zone-boundary point k = (0, 0, 1)", "conduction_bottom_at": "zone-boundary point k = (0, 0, 1)", "least_direct_gap_eV": 2.32, "sizes_of_the_largest_moments_within_atomic_spheres_μB": {"V": 0.94}}, "ground_state": {"method": "r²SCAN+U+rVV10", "program": "dft", "energy_above_hull_meV_per_atom": 0, "band_gap_eV": 0.93, "magnetic_order": "ferromagnetic", "kind_of_order_is_decided_in_this_method": false}, "notes_on_the_results": {"notes": ["Both edges belong to the majority spin.", "The valence bands are as high at Γ, to within 0.01 eV.", "The remaining notes are on the crystal's structure and ground state.", "The crystal's structure is within 0.1 Å of space group I4/mmm.", "The crystal's relaxation began in space group Fm-3m with 9 atoms in the primitive cell, and didn't keep that symmetry.", "The magnetic order is undecided, since the lowest states are too close to rank with confidence.", "The gap depends on the order: in r²SCAN+U+rVV10 and on the same k-points, another state, with opposed spins and no net moment, has a gap that is 0.26 eV wider."]}, "run_times": {"this_property": ["HSE06 single point with band energies (9 atoms, 3×3×3 k-mesh, bands at 6 k-points, spin-polarised): 11 s on 16 vCPUs (AMD EPYC)."]}}